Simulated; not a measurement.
{"formula": "Li2ZnBr4", "space_group": "Pnma", "property": "band gap under pressure", "method": {"name": "r²SCAN, from cells of slightly less and more volume with the shape and atoms relaxed, at 0 K", "program": "dft", "known_error": "In our tests of r²SCAN on nine mostly stiff crystals without moments, the gap's dE/d ln V was on average 1.0 eV from the measured one and its dE/dP 7 meV per GPa, though a soft crystal's error per GPa can be many times that."}, "notes": ["The remaining notes are on the crystal's structure and ground state.", "The gap of a halide in r²SCAN is typically 25 to 35% too narrow, by our tests."], "caution": "Some of these results are doubtful; see the notes after them.", "values": {"gap_slope_with_pressure_meV_per_GPa": 21.0, "gap_slope_with_log_volume_eV": -0.43, "least_direct_gap_slope_with_log_volume_eV": -0.43, "hydrostatic_bulk_modulus_GPa": 20.6}, "structure": {"cell": {"a": 13.609, "b": 7.878, "c": 6.465}, "sites": [["Li", "4a", 0, 0, 0], ["Li", "4c", 0.2335, 0.25, 0.5017], ["Zn", "4c", 0.4127, 0.25, 0.0909], ["Br", "4c", 0.0749, 0.25, 0.2505], ["Br", "4c", 0.4109, 0.25, 0.7228], ["Br", "8d", 0.1662, 0.5076, 0.7515]], "relaxed_in": "r²SCAN", "starting_structure": "a measured one from the Crystallography Open Database"}, "ground_state": {"method": "r²SCAN", "program": "dft", "energy_above_hull_meV_per_atom": 3, "band_gap_eV": 4.52, "magnetic_order": "none"}, "notes_on_the_results": {"notes": ["With 2% less and more volume (steps of 0.02 in ln V), and the shape and atoms relaxed, the pressure changes by +0.44 and −0.39 GPa, which is a bulk modulus of 20.6 GPa. Each 1% of volume changes a by 0.38%, b by 0.40% and c by 0.22%.", "The r²SCAN gap changes by +9 meV when squeezed and by −8 meV when stretched, so dE/d ln V is −0.43 eV and dE/dP is 21.0 meV per GPa.", "The gap stays direct, so the least direct gap has nearly the same slope.", "A slope of under 1 eV in the volume is within the method's error, so even its sign is unsure."]}, "run_times": {"this_property": ["r²SCAN relaxation in a fixed cell, 6 runs (28 atoms, 60 k-points): from 13 s (1 step) to 28 s (5 steps) on 16 vCPUs (AMD EPYC), summing to 1.9 min.", "r²SCAN single point with band energies, 3 runs (28 atoms, 18 k-points, bands at 33 k-points): 9 to 15 s each on 16 vCPUs (AMD EPYC), summing to 38 s.", "Together these used 41 vCPU-minutes."]}}